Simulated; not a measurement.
{"formula": "K2SrUSe4", "space_group": "P2/m", "property": "Bader charges", "method": {"name": "r²SCAN+rVV10, with Bader's analysis of the density", "program": "our DFT code", "known_error": "In our tests on over 100 crystals, our DFT code's and VASP's mean charges of an element differed by 0.01 e in the median, and by about 0.3 e at most, in perchlorates, where our DFT code's match a calculation with all the electrons."}, "notes": ["A Bader charge is not an oxidation state: in a salt it's usually smaller, and in an alloy it also counts how the atoms share the space.", "Our own script averages the atoms' charges, and gives any maximum of the density on a bond between two like atoms of a non-metal or metalloid to those atoms.", "The values leave out spin–orbit coupling.", "The remaining notes are on the crystal's structure and ground state.", "A partly filled 5f shell has several states in r²SCAN, and a calculation can end in one that is up to 0.1 eV per atom above the lowest, with another gap and another ranking of the magnetic orders.", "The ground state's moments on uranium are the spins alone, without the orbital moments that spin–orbit coupling brings. The real moments on uranium, and their order, may be quite different, or they may vanish.", "r²SCAN puts the filled 5f levels of uranium too high and the empty ones too low, so the real gap may be much wider than r²SCAN's.", "r²SCAN+rVV10 can choose the wrong magnetic order, or give one to a crystal that really has none."], "caution": "The crystal's structure or ground state is in some doubt; see the notes after the results.", "structure": {"cell": {"a": 7.543, "b": 4.353, "c": 7.911, "beta": 108.2}, "sites": [["K", "1a", 0, 0, 0], ["K", "1e", 0.5, 0.5, 0], ["Sr", "1f", 0, 0.5, 0.5], ["U", "1g", 0.5, 0, 0.5], ["Se", "2m", 0.2641, 0, 0.7129], ["Se", "2n", 0.2804, 0.5, 0.2899]], "relaxed_in": "r²SCAN+rVV10", "starting_structure": "a calculated one from the Alexandria database"}, "values": {"mean_charges_e": {"K": 0.8, "Sr": 1.49, "U": 2.01, "Se": -1.28}, "mean_basin_volumes_Å3": {"K": 21.9, "Sr": 19.2, "U": 21.5, "Se": 40.6}}, "ground_state": {"method": "r²SCAN+rVV10", "program": "our DFT code", "energy_above_hull_meV_per_atom": 7, "magnetic_order": "ferromagnetic", "kind_of_order_is_decided_in_this_method": false}, "notes_on_the_results": {"notes": ["The remaining notes are on the crystal's structure and ground state.", "The magnetic order is undecided, since the lowest states are too close to rank with confidence."]}, "run_times": {"this_property": ["Our DFT code, r²SCAN+rVV10 single point with Bader charges (8 atoms, 160 k-points, spin-polarised): 3.0 min on 16 vCPUs (Intel Xeon)."]}}